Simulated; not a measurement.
{"formula": "Ba2CrO4", "space_group": "Pnma", "property": "orbital make-up of the electronic states", "method": {"name": "r²SCAN+U (U = 1 eV on Cr), with Löwdin's projections of the states", "program": "our DFT code", "known_error": "In our tests on eleven compounds of Cr to Ni, VASP's U, which acts on other orbitals than our DFT code's, gave the d states 1 to 9 points more of the valence edge, in one made the lowest empty state another band's, and moved the d states' centre up by up to 0.4 eV and the anion's p down by up to 0.6 in the five where those were compared, while another choice of orbitals often changes a share by 10 to 60% of itself."}, "notes": ["Our DFT code projects the states on free atoms' orbitals, made orthogonal by Löwdin's method, and our own script averages over energy, so counts and shares are approximate.", "A shell's centre is the mean energy of the middle 80% of its filled states, over all its element's atoms, and its marks are the means around their 10% and 90% points. Its count includes its share of the bonds, so a formally empty shell has one too.", "What a shell has below the lowest energy that is counted, as in the 2s bands of N, O and F, is left out, so its count can be short.", "Energies are from the valence-band top, and states are counted down to −12 eV, or −17 for Ba 5p. A shell may have gaps between its marks, so its centre is a mean and needn't be a level. Weight in a distant band can pull a mark far out, and the centre too.", "The U lowers the filled states of the shell that it acts on and raises the empty ones, so these figures depend on its size.", "The shares of the highest filled and the lowest empty state are means over any states that are degenerate with them. Those within 0.3 eV can differ, since a flatter band nearby can outweigh that state.", "The rest of the states lies in shells that aren't named, such as most elements' outer s, or in no orbital, as between the atoms. Most metals' empty p shells aren't projected on, so their neighbours' counts and shares take in part of that weight.", "The empty d shell of Ba is projected on for the shares, and not for the counts.", "The d shell of Ba is wide enough to take in part of the neighbours' states, so its weight in the filled states can be too high.", "These states are calculated without spin–orbit coupling, which would split Ba 5p.", "The remaining notes are on the crystal's structure and ground state.", "In our tests on oxides, the gap in r²SCAN with a U missed measured ones by 0.5 eV on average, and was about as often too wide as too narrow.", "r²SCAN+U can choose the wrong magnetic order, or give one to a crystal that really has none."], "caution": "The crystal's structure or ground state is in some doubt; see the notes after the results.", "values": {"filled_shells": {"Ba 5p": {"electrons_per_atom": 5.9, "centre_eV": -12.48, "lower_mark_eV": -12.9, "upper_mark_eV": -11.5}, "Cr 3d": {"electrons_per_atom": 4.0, "centre_eV": -3.72, "lower_mark_eV": -5.2, "upper_mark_eV": -0.2}, "O 2p": {"electrons_per_atom": 5.0, "centre_eV": -3.59, "lower_mark_eV": -4.8, "upper_mark_eV": -2.2}}, "shares_within_0.3_eV_of_the_valence_band_top_percent": {"Cr 3d": 49, "O 2p": 42, "Ba 5d": 5, "the rest": 4}, "shares_within_0.3_eV_of_the_conduction_band_bottom_percent": {"Cr 3d": 52, "O 2p": 25, "Ba 5d": 14, "the rest": 9}, "shares_of_the_highest_filled_state_percent": {"Cr 3d": 48, "O 2p": 45, "Ba 5d": 3, "the rest": 3}, "shares_of_the_lowest_empty_state_percent": {"Cr 3d": 46, "Ba 5d": 22, "O 2p": 22, "the rest": 10}, "other_spins_edge_below_the_valence_band_top_eV": 0.06, "other_spins_edge_above_the_conduction_band_bottom_eV": 0.2, "top_and_bottom_have_opposite_spins": false}, "structure": {"cell": {"a": 7.638, "b": 5.9, "c": 10.525}, "sites": [["Ba", "4c", 0.0058, 0.25, 0.1961], ["Ba", "4c", 0.3493, 0.25, 0.9261], ["Cr", "4c", 0.2816, 0.25, 0.5783], ["O", "4c", 0.0106, 0.25, 0.9197], ["O", "4c", 0.1887, 0.25, 0.4217], ["O", "8d", 0.1916, 0.0046, 0.648]], "relaxed_in": "r²SCAN+U (U = 1 eV on Cr)", "starting_structure": "a measured one from the Crystallography Open Database"}, "ground_state": {"method": "r²SCAN+U", "program": "our DFT code", "energy_above_hull_meV_per_atom": 0, "magnetic_order": "ferrimagnetic", "kind_of_order_is_decided_in_this_method": false}, "notes_on_the_results": {"notes": ["The highest energy at which Ba 5p holds most of the states is −11.91 eV, and the next band begins 6.40 eV above that.", "The remaining notes are on the crystal's structure and ground state.", "The crystal's relaxation began in space group Pna2_1 with 28 atoms in the primitive cell, and ended within 0.03 Å of the higher symmetry of space group Pnma.", "The magnetic order is undecided, since the lowest states are too close to rank with confidence.", "The gap depends on the order: in r²SCAN+U and on the same k-points, another state, with opposed spins and no net moment, has a gap that is 0.07 eV wider.", "The electrons with a U may settle in several states, and this is the lowest that a search found in this cell."]}, "run_times": {"this_property": ["Our DFT code, r²SCAN+U single point with density of states, 2 runs (28 atoms, 60 k-points, 480-point k-mesh for the density of states, spin-polarised): 8.1 to 8.8 min each on 16 vCPUs (AMD EPYC).", "Of these, the runs added for the analysis of the shells (methods run: r²SCAN+U) used 2.3 vCPU-hours.", "Of these, the runs added for the analysis of the band edges (methods run: r²SCAN+U) used 2.2 vCPU-hours.", "A calculation may also rest on runs that weren't added for it."]}}